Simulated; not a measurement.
{"formula": "Ba4HfS6", "space_group": "R-3c", "property": "relaxed structure and formation energy", "method": {"name": "r²SCAN+rVV10", "program": "dft", "known_error": "On compounds with a large volume per atom in our tests, it missed measured formation enthalpies by 0.06 eV per atom and volumes by 1.7% on average. Its competing phases and elements may have used one too. Put on one zero, their energies agreed within 0.13 meV per atom in nine of ten, but about one magnetic run in fifty ended in another state."}, "notes": ["A learned potential took the relaxation's first steps, and DFT finished it. No distortion of lower symmetry was looked for, except any that an order of spins or orbitals brings, so the crystal may be unstable against one.", "The values with spin–orbit coupling rest on a further run, with no atom moved. All the others leave it out.", "The hull is built from a list of measured and predicted phases of these elements, in the same method. Most of those were relaxed by a learned potential and then loosely by DFT, which in a few left the potential's cell as it was.", "In our tests the cohesive energies of 22 transition metals missed by 0.4 eV per atom on average, and a compound carries its elements' errors in proportion.", "A label such as Ba1 counts that element's sites, in the structure's order.", "The formation energy is relative to bcc Ba, hcp Hf and orthorhombic S₈.", "Our list of phases has no other structure of this formula, so none was compared.", "The gap in r²SCAN+rVV10 is typically 20 to 30% too narrow, by our tests."], "structure": {"cell": {"a": 11.99, "c": 14.952}, "sites": [["Ba", "6a", 0, 0, 0.25], ["Ba", "18e", 0.3721, 0, 0.25], ["Hf", "6b", 0, 0, 0], ["S", "36f", 0.0264, 0.1868, 0.4003]], "relaxed_in": "r²SCAN+rVV10", "before_relaxation": {"source": "a guess, made by putting other elements into another crystal's structure, and relaxing or resizing it with learned potentials", "space_group": "R-3c", "cell": {"a": 12.054, "c": 14.998}, "sites": [["Ba", "6a", 0, 0, 0.25], ["Ba", "18e", 0.3731, 0, 0.25], ["Hf", "6b", 0, 0, 0], ["S", "36f", 0.0273, 0.1868, 0.4005]]}}, "values": {"formation_energy_eV_per_atom": -2.35, "energy_above_hull_meV_per_atom": 0, "cohesive_energy_eV_per_atom": 5.45, "band_gap_eV": 2.41, "gap_is_direct": false, "least_direct_gap_eV": 2.49, "density_g_per_cm3": 4.92, "volume_Å3_per_atom": 28.2, "magnetic_order": "none", "formation_energy_with_spin_orbit_eV_per_atom": -2.349, "band_gap_with_spin_orbit_eV": 2.34, "least_direct_gap_with_spin_orbit_eV": 2.47, "dimensions_of_bonding": 3, "is_polar": false, "nearest_neighbours_Å": {"Hf–S": 2.57, "Ba–S": 3.08}, "neighbours": {"Ba1": "6 S at 3.08 Å [distorted BaS₆ trigonal prism]", "Ba2": "8 S at 3.21 to 3.34 Å", "Hf": "6 S at 2.57 Å [HfS₆ octahedron]", "S": "1 Hf at 2.57 Å and 5 Ba at 3.08 to 3.34 Å"}, "shortest_distances_of_other_pairs_Å": {"Ba–Hf": 3.74}, "lowest_mixture_of_other_formulas": [{"formula": "Ba2HfS4", "space_group": "I4/mmm", "share_of_atoms": 0.636, "formation_energy_eV_per_atom": -2.26, "structure_is_from": "the Materials Project"}, {"formula": "BaS", "space_group": "Fm-3m", "share_of_atoms": 0.364, "formation_energy_eV_per_atom": -2.448, "structure_is_from": "the Materials Project"}], "energy_above_that_mixture_meV_per_atom": -21}, "notes_on_the_results": {"notes": ["Through its 6 S, Ba1 shares faces with 2 Hf, edges with 9 Ba, and corners with 6 Ba (Ba–S–Ba 168°). Through its 8 S, Ba2 shares faces with 4 Ba and 2 Hf, edges with 7 Ba, and corners with 6 Ba and 2 Hf. Through its 6 S, Hf shares faces with 8 Ba, and corners with 6 Ba.", "The relaxed crystal is itself among the listed phases, one built by analogy with a form of Ba₄USe₆.", "No moments survive from a start with parallel spins.", "The band gap is indirect, from Γ to the zone-boundary point k = (0, 0.5, 1). The least direct gap lies at a point near k = (0.26, 0.26, 0). Here k is in the reciprocal axes of the conventional cell."]}, "run_times": {"relaxation_and_ground_state": ["The learned potential PET-MAD, first guess at the structure, which DFT may not use (22 atoms): 13 s on 4 vCPUs (AMD EPYC).", "r²SCAN+rVV10 single point, 2 runs (22 atoms): 10 s (3×3×3 k-mesh, spin-polarised) and 11 s (80 k-points) on 16 vCPUs (AMD EPYC).", "r²SCAN+rVV10 single point (22 atoms, 3×3×3 k-mesh): 21 s on 4 vCPUs (AMD EPYC).", "r²SCAN+rVV10 relaxation (22 atoms, 3×3×3 k-mesh, 4 steps): 12 s on 16 vCPUs (AMD EPYC).", "r²SCAN+rVV10 single point with band energies, 3 runs (22 atoms, 3×3×3 k-mesh): from 10 s (bands at 11 k-points) to 13 s (bands at 20 k-points) on 16 vCPUs (AMD EPYC), summing to 36 s.", "r²SCAN+rVV10+SOC single point with band energies (22 atoms, 3×3×3 k-mesh, bands at 11 k-points): 23 s on 16 vCPUs (AMD EPYC).", "Together these used 27 vCPU-minutes."]}}